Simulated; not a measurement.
{"material": "amorphous SiO₂/largely crystalline HfO₂ with an oxide layer of 75% Sr and 25% Ti", "family": "dipole layers between amorphous silica and largely crystalline hafnia", "design": {"dopant": "Ti", "codopant": "Sr", "share": 75}, "added_cations_1e14_per_cm2": {"Sr": 5.44, "Ti": 1.81}, "method": "Learned potentials made this structure. NEP89 quenched the two films, and PET-MAD relaxed them, and then, with every mass set to 25 u, melted the middle of the stack at 5000 K, held it at 3200 K for 4.5 ps, cooled it to 1400 K in 9 ps and then to 100 K, and relaxed it. r²SCAN at 500 eV (PAW, Γ point, dipole correction) then relaxed it for up to 12 steps, towards 0.12 eV/Å. Atoms tagged 0 stayed where the potentials put them, and those tagged 2 moved as one body. The undoped stacks' and crystalline oxides' values were calculated beforehand in the DFT code, with the same PAW files. A threshold shift is the vacuum step of a blank, which is the same stack with a layer of HfO₂, less this stack's.", "check_against_measurements": "This method missed its check: for six elements, differences between mean shifts were 0.32 V off, where 0.25 was allowed and predicting no change gives 0.44. That supports a large change's direction, and not its size. The other quantities are unchecked. Measured with Sr alone, in other stacks: the most negative of five caps of unknown dose (Kirsch et al., Applied Physics Letters, 2008), whose shifts were 0.25 to 0.6 V in size (Sivasubramani et al., VLSI Symposium 2007). Measured with Ti alone, in other stacks: about +0.25 V for 1 nm of its oxide (Maeng et al., Applied Physics Letters 96, 082905, 2010).", "limits": "There is no silicon channel, gate metal or fixed charge, and the layer was put at the interface by hand. The potentials have no explicit long-range electrostatics. PET-MAD's energies favour large dipoles more than r²SCAN's do, so it probably exaggerates differences between layers. The slab's free faces can set its gap. The melt's height is fixed by an assumed volume for each oxide, which the added thickness mostly repeats.", "note": "This is one small glass. Its step scatters from glass to glass by 0.6 to 1.2 V, depending on the layer, so only the mean of many is a prediction. A state's shares are as the DFT code divides it among the atoms, and another division would give other shares.", "zero_of_the_shifts": "The blank only adds HfO₂ to HfO₂, which should shift nothing, yet its vacuum step lies 0.26 ± 0.05 V from that of the stack with no layer, for an unknown cause. So the zero of these shifts is unsure by about that much, and those from the blank were mostly more negative than the measured ones.", "threshold_shift_of_all_cells_V": {"mean": -0.927, "standard_error": 0.08, "cells": 128, "mean_from_the_stack_with_no_layer": -0.662}, "r2SCAN": {"vacuum_step_hafnia_less_silica_eV": -0.754, "slab_gap_eV": 3.921, "highest_filled_state_shares": {"O": 0.95, "Si": 0.0, "Hf": 0.04, "Sr": 0.01, "Ti": 0.0}, "lowest_empty_state_shares": {"O": 0.19, "Si": 0.0, "Hf": 0.02, "Sr": 0.01, "Ti": 0.77}, "threshold_shift_V": -1.17, "largest_force_left_eV_per_angstrom": 0.148, "dopants": {"Sr": {"effective_coordination_number": 5.25, "oxygen_bond_angstrom": 2.505, "share_of_its_oxygens_on_Si": 0.45, "share_of_its_oxygens_on_Hf": 0.41}, "Ti": {"effective_coordination_number": 4.23, "oxygen_bond_angstrom": 1.883, "share_of_its_oxygens_on_Si": 0.11, "share_of_its_oxygens_on_Hf": 0.56}}, "Si_O_Si_bridges": 45, "oxygens_on_one_Si": 6, "O_O_bonds": 0}, "structure_from_the_learned_potentials": {"cell_angstrom": [10.5, 10.5, 29.0], "elements": "O O O O O Si O Si O O O O Si O Si O Si O Si O O O O Si O Si Si Si O Si O O O Si O Si Si O Si Si O O Si O O Si O Si O O O O O O O Si Si O O O O Si O O O O O O Si O O Si O O O O Hf O Hf Hf Hf Hf O O O O O O O Hf O O O O O O Hf O Hf Hf O O O O O O Hf O O O O Hf O Hf O O O Hf O Hf O O O O Hf O O O O O Hf Hf Hf O O Hf Hf O O Hf O Hf Hf Hf O Sr O Ti Sr Sr O O Sr Sr O O O O O Ti O Sr", "tags": "111010001010100110011111111010010001111111010010001100111010000001000010112111222221212221211121221211112122112121212222221122122212111112112112111111111111111111", "positions_angstrom": [[5.725, 10.123, 10.216], [2.262, 7.839, 10.011], [7.964, 6.306, 12.744], [7.817, 4.798, 8.062], [3.238, 6.458, 11.938], [1.522, 1.25, 6.311], [5.402, 3.393, 7.805], [4.64, 0.647, 6.442], [2.284, 9.275, 15.793], [2.52, 8.545, 5.491], [4.142, 4.746, 9.837], [1.077, 5.396, 6.792], [4.516, 0.488, 9.583], [9.558, 6.74, 8.023], [8.636, 4.002, 6.906], [9.456, 1.014, 9.405], [6.967, 4.935, 13.068], [3.071, 0.876, 6.197], [10.462, 2.067, 8.665], [6.294, 4.651, 14.454], [3.235, 3.743, 12.062], [7.625, 6.683, 9.952], [4.242, 1.702, 10.664], [2.11, 7.662, 11.625], [0.038, 4.026, 12.188], [1.453, 10.364, 12.506], [3.61, 2.136, 12.158], [1.106, 8.886, 6.209], [0.729, 7.348, 12.381], [4.436, 5.568, 5.81], [0.708, 10.421, 5.749], [0.615, 2.884, 9.891], [4.964, 9.688, 5.809], [10.241, 6.297, 6.604], [1.336, 2.779, 5.706], [6.59, 9.813, 11.535], [9.374, 3.106, 12.826], [8.222, 9.946, 11.166], [3.162, 5.037, 11.103], [9.442, 0.501, 10.942], [4.383, 1.985, 13.548], [9.573, 5.015, 9.999], [2.011, 4.146, 6.338], [0.292, 10.178, 11.342], [1.316, 8.785, 7.835], [4.153, 4.334, 8.29], [1.674, 5.165, 10.454], [5.995, 3.208, 6.281], [0.04, 7.7, 5.826], [4.352, 5.691, 7.431], [2.554, 9.12, 12.355], [2.215, 1.263, 12.292], [7.597, 3.036, 6.175], [9.241, 5.176, 5.937], [3.113, 10.176, 9.436], [0.355, 4.297, 10.623], [6.97, 6.705, 11.431], [9.753, 3.099, 7.647], [6.456, 8.183, 11.759], [5.626, 4.54, 5.416], [3.855, 8.33, 7.73], [4.02, 8.399, 6.1], [4.667, 7.1, 5.364], [5.421, 1.825, 5.677], [1.115, 1.322, 7.856], [6.286, 0.082, 12.865], [2.792, 3.655, 7.691], [5.012, 0.698, 8.027], [2.661, 8.774, 8.753], [3.067, 4.83, 5.296], [7.854, 3.662, 12.563], [8.626, 5.834, 8.992], [3.952, 2.657, 17.938], [9.267, 2.897, 19.877], [2.298, 1.926, 23.702], [4.2, 7.801, 17.93], [4.115, 9.269, 19.539], [7.684, 7.931, 17.794], [7.548, 8.323, 23.275], [2.296, 5.737, 22.18], [0.548, 8.324, 23.278], [0.548, 3.073, 23.278], [7.548, 6.85, 21.887], [0.642, 7.555, 18.091], [0.547, 9.575, 21.693], [9.289, 0.186, 19.969], [0.548, 1.602, 21.888], [5.799, 7.178, 23.702], [0.548, 4.325, 21.695], [5.88, 6.636, 18.428], [9.296, 9.617, 23.649], [2.436, 8.129, 19.741], [5.802, 5.46, 20.074], [7.259, 9.525, 15.148], [9.297, 1.926, 23.701], [0.49, 2.439, 18.088], [4.048, 8.323, 23.279], [7.547, 1.601, 21.887], [5.762, 1.449, 18.16], [5.797, 5.737, 22.18], [5.777, 2.924, 19.689], [2.29, 5.412, 19.769], [7.513, 10.491, 17.988], [7.548, 5.409, 18.107], [2.297, 7.177, 23.704], [5.895, 8.124, 19.801], [5.797, 0.488, 22.177], [9.298, 7.176, 23.703], [5.841, 0.176, 19.996], [0.019, 5.015, 17.917], [4.045, 4.323, 21.696], [0.695, 9.117, 19.564], [7.547, 9.574, 21.692], [2.513, 6.59, 18.075], [4.046, 9.573, 21.694], [1.947, 1.444, 16.13], [2.295, 9.618, 23.652], [2.297, 0.488, 22.178], [0.548, 6.851, 21.889], [9.298, 0.488, 22.176], [5.797, 1.927, 23.702], [5.797, 4.369, 23.654], [4.062, 0.114, 18.043], [9.291, 5.466, 20.092], [7.547, 3.073, 23.278], [4.048, 1.601, 21.889], [2.217, 5.684, 16.29], [4.047, 6.85, 21.891], [7.545, 4.324, 21.695], [2.294, 4.368, 23.655], [7.547, 3.979, 19.57], [9.298, 5.737, 22.179], [7.576, 9.29, 19.615], [4.368, 5.282, 17.971], [0.778, 10.347, 17.958], [2.337, 1.383, 18.343], [4.033, 4.007, 19.539], [9.297, 4.366, 23.651], [2.312, 0.167, 20.028], [9.233, 1.371, 18.324], [5.798, 9.619, 23.651], [0.482, 3.96, 19.576], [9.325, 6.604, 18.423], [4.048, 3.072, 23.279], [5.686, 1.591, 16.177], [4.442, 3.664, 15.591], [9.766, 8.416, 15.651], [8.382, 9.361, 16.422], [1.401, 7.352, 14.803], [4.509, 10.388, 14.899], [9.277, 1.668, 12.049], [9.564, 2.937, 14.386], [9.12, 8.527, 13.242], [7.404, 1.588, 14.534], [2.28, 2.885, 19.792], [0.641, 10.264, 13.912], [5.986, 5.449, 11.802], [9.326, 8.156, 19.789], [7.622, 2.553, 18.01], [0.957, 10.431, 15.893], [9.404, 0.553, 16.338], [0.629, 3.666, 16.005]]}, "structure_after_r2SCAN": {"cell_angstrom": [10.5, 10.5, 29.0], "elements": "O O O O O Si O Si O O O O Si O Si O Si O Si O O O O Si O Si Si Si O Si O O O Si O Si Si O Si Si O O Si O O Si O Si O O O O O O O Si Si O O O O Si O O O O O O Si O O Si O O O O Hf O Hf Hf Hf Hf O O O O O O O Hf O O O O O O Hf O Hf Hf O O O O O O Hf O O O O Hf O Hf O O O Hf O Hf O O O O Hf O O O O O Hf Hf Hf O O Hf Hf O O Hf O Hf Hf Hf O Sr O Ti Sr Sr O O Sr Sr O O O O O Ti O Sr", "tags": "111010001010100110011111111010010001111111010010001100111010000001000010112111222221212221211121221211112122112121212222221122122212111112112112111111111111111111", "positions_angstrom": [[5.714, 10.038, 10.202], [2.41, 7.684, 9.898], [8.055, 6.177, 12.616], [7.817, 4.798, 8.062], [3.44, 6.359, 11.884], [1.522, 1.25, 6.311], [5.402, 3.393, 7.805], [4.64, 0.647, 6.442], [2.62, 8.127, 14.906], [2.52, 8.545, 5.491], [4.219, 4.665, 9.842], [1.077, 5.396, 6.792], [4.534, 0.433, 9.563], [9.558, 6.74, 8.023], [8.636, 4.002, 6.906], [9.439, 0.972, 9.308], [7.094, 4.848, 13.108], [3.071, 0.876, 6.197], [10.462, 2.067, 8.665], [6.501, 4.725, 14.549], [3.299, 3.641, 12.093], [7.583, 6.626, 9.932], [4.264, 1.675, 10.589], [2.343, 7.567, 11.514], [0.035, 3.953, 12.195], [1.528, 10.236, 12.241], [3.559, 2.001, 12.052], [1.106, 8.886, 6.209], [0.992, 7.119, 12.203], [4.436, 5.568, 5.81], [0.708, 10.421, 5.749], [0.581, 2.863, 9.902], [4.964, 9.688, 5.809], [10.241, 6.297, 6.604], [1.336, 2.779, 5.706], [6.656, 9.649, 11.456], [9.427, 2.912, 12.8], [8.265, 9.758, 10.99], [3.256, 4.922, 11.108], [9.451, 0.362, 10.803], [4.231, 1.609, 13.428], [9.63, 5.068, 10.002], [2.011, 4.146, 6.338], [0.322, 10.02, 11.118], [1.316, 8.785, 7.835], [4.153, 4.334, 8.29], [1.757, 5.045, 10.49], [5.995, 3.208, 6.281], [0.04, 7.7, 5.826], [4.352, 5.691, 7.431], [2.718, 9.102, 12.044], [2.094, 1.234, 12.036], [7.597, 3.036, 6.175], [9.241, 5.176, 5.937], [3.098, 10.17, 9.429], [0.369, 4.28, 10.639], [6.942, 6.567, 11.42], [9.753, 3.099, 7.647], [6.38, 8.038, 11.689], [5.626, 4.54, 5.416], [3.855, 8.33, 7.73], [4.02, 8.399, 6.1], [4.667, 7.1, 5.364], [5.421, 1.825, 5.677], [1.115, 1.322, 7.856], [6.477, -0.089, 12.808], [2.792, 3.655, 7.691], [5.012, 0.698, 8.027], [2.661, 8.774, 8.753], [3.067, 4.83, 5.296], [7.933, 3.529, 12.649], [8.626, 5.834, 8.992], [4.505, 1.469, 17.465], [9.878, 1.683, 19.368], [2.938, 0.644, 23.153], [4.801, 6.602, 17.374], [4.737, 8.036, 18.975], [8.322, 6.753, 17.21], [8.187, 7.041, 22.726], [2.936, 4.455, 21.63], [1.187, 7.042, 22.728], [1.187, 1.791, 22.728], [8.187, 5.568, 21.338], [1.261, 6.345, 17.472], [1.186, 8.293, 21.143], [9.916, -1.084, 19.446], [1.188, 0.32, 21.338], [6.438, 5.896, 23.152], [1.188, 3.043, 21.145], [6.504, 5.432, 17.829], [9.935, 8.335, 23.099], [3.05, 6.87, 19.183], [6.47, 4.232, 19.505], [7.872, 8.598, 14.633], [9.936, 0.644, 23.152], [1.11, 1.226, 17.581], [4.688, 7.041, 22.729], [8.186, 0.318, 21.338], [6.34, 0.278, 17.654], [6.436, 4.455, 21.63], [6.39, 1.702, 19.163], [2.895, 4.167, 19.249], [8.082, 9.318, 17.499], [8.178, 4.21, 17.541], [2.936, 5.894, 23.154], [6.526, 6.876, 19.22], [6.436, -0.794, 21.627], [9.937, 5.894, 23.153], [6.442, -1.084, 19.467], [0.678, 3.799, 17.353], [4.685, 3.041, 21.147], [1.306, 7.855, 19.018], [8.186, 8.292, 21.142], [3.137, 5.37, 17.558], [4.685, 8.291, 21.144], [2.59, 0.162, 15.714], [2.934, 8.336, 23.102], [2.936, -0.794, 21.628], [1.187, 5.569, 21.339], [9.937, -0.794, 21.627], [6.437, 0.645, 23.152], [6.436, 3.087, 23.104], [4.681, -1.092, 17.482], [9.932, 4.224, 19.528], [8.187, 1.79, 22.728], [4.687, 0.319, 21.339], [2.883, 4.467, 15.766], [4.686, 5.568, 21.342], [8.184, 3.042, 21.145], [2.934, 3.086, 23.105], [8.156, 2.783, 19.02], [9.937, 4.455, 21.629], [8.192, 8.049, 19.078], [4.956, 4.094, 17.506], [1.355, 9.116, 17.442], [2.936, 0.158, 17.844], [4.624, 2.774, 19.044], [9.936, 3.084, 23.101], [2.946, -1.115, 19.479], [9.846, 0.201, 17.883], [6.437, 8.336, 23.101], [1.112, 2.74, 19.034], [9.952, 5.355, 17.86], [4.687, 1.79, 22.729], [6.217, 0.645, 15.727], [5.025, 2.948, 15.301], [10.377, 7.547, 15.118], [8.907, 8.264, 15.952], [1.683, 6.054, 14.363], [4.669, 9.764, 14.471], [9.301, 1.513, 11.932], [9.801, 2.56, 14.288], [9.516, 8.149, 12.819], [8.168, 0.646, 14.51], [2.878, 1.634, 19.324], [0.794, 9.988, 13.649], [6.035, 5.278, 11.854], [9.946, 6.893, 19.224], [8.239, 1.369, 17.472], [1.395, 9.257, 15.428], [9.933, -0.513, 15.924], [1.392, 2.392, 15.421]]}, "run_times": ["melt and quench of 2 cells with the learned potential PET-MAD, 64 runs (162 atoms): 2,042 to 5,028 s each on 4 vCPUs (AMD EPYC, Intel Xeon).", "r²SCAN relaxation, 128 runs (162 atoms): 118 to 1,230 s each on 16 vCPUs (AMD EPYC, Intel Xeon).", "HSE06 single point, 4 runs (162 atoms): 370 to 527 s each on 16 vCPUs (AMD EPYC)."]}